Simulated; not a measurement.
{"material": "amorphous SiO₂/largely crystalline HfO₂ with an oxide layer of 50% Ce and 50% Sn", "family": "dipole layers between amorphous silica and largely crystalline hafnia", "design": {"dopant": "Sn", "codopant": "Ce", "share": 50}, "added_cations_1e14_per_cm2": {"Ce": 3.63, "Sn": 3.63}, "method": "Learned potentials made this structure. NEP89 quenched the two films, and PET-MAD relaxed them, and then, with every mass set to 25 u, melted the middle of the stack at 5000 K, held it at 3200 K for 4.5 ps, cooled it to 1400 K in 9 ps and then to 100 K, and relaxed it. r²SCAN at 500 eV (PAW, Γ point, dipole correction) then relaxed it for up to 12 steps, towards 0.12 eV/Å. Atoms tagged 0 stayed where the potentials put them, and those tagged 2 moved as one body. The undoped stacks' and crystalline oxides' values were calculated beforehand in the DFT code, with the same PAW files. A threshold shift is the vacuum step of a blank, which is the same stack with a layer of HfO₂, less this stack's.", "check_against_measurements": "This method missed its check: for six elements, differences between mean shifts were 0.32 V off, where 0.25 was allowed and predicting no change gives 0.44. That supports a large change's direction, and not its size. The other quantities are unchecked. No measured shift was compared for Ce. No measured shift was compared for Sn.", "limits": "There is no silicon channel, gate metal or fixed charge, and the layer was put at the interface by hand. The potentials have no explicit long-range electrostatics. PET-MAD's energies favour large dipoles more than r²SCAN's do, so it probably exaggerates differences between layers. The slab's free faces can set its gap. The melt's height is fixed by an assumed volume for each oxide, which the added thickness mostly repeats.", "note": "This is one small glass. Its step scatters from glass to glass by 0.6 to 1.2 V, depending on the layer, so only the mean of many is a prediction. A state's shares are as the DFT code divides it among the atoms, and another division would give other shares.", "zero_of_the_shifts": "The blank only adds HfO₂ to HfO₂, which should shift nothing, yet its vacuum step lies 0.26 ± 0.05 V from that of the stack with no layer, for an unknown cause. So the zero of these shifts is unsure by about that much, and those from the blank were mostly more negative than the measured ones.", "threshold_shift_of_all_cells_V": {"mean": -0.331, "standard_error": 0.055, "cells": 119, "mean_from_the_stack_with_no_layer": -0.073}, "r2SCAN": {"vacuum_step_hafnia_less_silica_eV": -2.106, "slab_gap_eV": 1.899, "highest_filled_state_shares": {"Si": 0.03, "O": 0.94, "Hf": 0.0, "Ce": 0.02, "Sn": 0.01}, "lowest_empty_state_shares": {"Si": 0.0, "O": 0.05, "Hf": 0.0, "Ce": 0.95, "Sn": 0.0}, "threshold_shift_V": 0.58, "largest_force_left_eV_per_angstrom": 0.093, "dopants": {"Ce": {"effective_coordination_number": 5.33, "oxygen_bond_angstrom": 2.229, "share_of_its_oxygens_on_Si": 0.27, "share_of_its_oxygens_on_Hf": 0.81}, "Sn": {"effective_coordination_number": 5.39, "oxygen_bond_angstrom": 2.034, "share_of_its_oxygens_on_Si": 0.27, "share_of_its_oxygens_on_Hf": 0.77}}, "Si_O_Si_bridges": 42, "oxygens_on_one_Si": 12, "O_O_bonds": 0}, "structure_from_the_learned_potentials": {"cell_angstrom": [10.5, 10.5, 30.0], "elements": "Si Si O O Si O Si O Si Si O O O O O O Si O O Si O O Si O O O O O Si O O O O Si O O Si Si O O Si O Si Si O O Si Si O O O O O O Si O O O O O O O Si O O Si O Si Si O O Si O O O Hf Hf O Hf Hf O Hf Hf O O O O O O Hf O O O O O O O O O Hf Hf O O O Hf Hf O O O Hf O O O O Hf O Hf O O Hf Hf O Hf Hf Hf Hf O O O O O Hf O Hf O O O O O Hf O O O Hf Ce O O O Ce O O O O O O Sn O O Sn O Sn Sn O Ce O O Ce O", "tags": "101011110001111000100001101100000001100111100011101010011100011000010001112212221112122122111221222121121112122221211122121121211122221121211122111111111111111111111111", "positions_angstrom": [[0.845, 3.679, 12.339], [3.743, 7.962, 6.484], [6.803, 4.58, 15.127], [6.683, 7.696, 8.379], [7.744, 6.619, 11.779], [1.069, 7.512, 9.878], [7.099, 0.655, 12.257], [2.726, 5.62, 9.517], [7.82, 4.75, 7.537], [2.595, 2.684, 7.813], [5.491, 1.182, 6.65], [2.157, 9.534, 11.263], [3.64, 5.921, 12.5], [8.686, 0.725, 12.746], [6.706, 10.345, 10.856], [7.615, 5.301, 9.055], [2.109, 6.927, 8.793], [10.08, 1.79, 8.649], [6.393, 6.737, 10.823], [6.416, 6.373, 9.263], [4.412, 10.348, 8.612], [3.906, 3.559, 8.132], [4.159, 0.345, 7.076], [6.706, 2.207, 12.077], [4.279, 8.504, 12.436], [9.396, 4.462, 7.373], [2.988, 10.418, 13.606], [4.314, 0.438, 11.144], [6.806, 7.455, 6.767], [1.114, 6.364, 7.661], [6.284, 1.548, 9.146], [2.072, 2.208, 9.249], [2.573, 7.153, 5.631], [4.028, 4.717, 9.253], [5.128, 5.672, 8.6], [0.289, 3.53, 10.787], [9.989, 7.931, 9.922], [6.64, 1.864, 7.581], [7.368, 5.939, 6.511], [0.518, 5.087, 13.082], [0.645, 10.06, 11.506], [7.851, 5.09, 12.296], [9.488, 1.645, 13.819], [9.496, 8.738, 6.839], [3.752, 9.564, 6.184], [1.523, 3.654, 7.14], [3.479, 9.93, 12.13], [0.58, 2.182, 9.887], [4.46, 4.146, 10.698], [0.493, 5.216, 5.444], [7.536, 7.649, 13.007], [6.892, 3.44, 7.304], [8.264, 5.458, 20.231], [9.544, 8.254, 8.4], [1.056, 6.641, 6.069], [9.032, 6.96, 10.792], [9.985, 9.338, 10.682], [0.583, 1.073, 11.02], [3.296, 7.754, 8.048], [2.926, 1.389, 6.922], [8.011, 1.134, 7.184], [0.324, 9.883, 13.079], [3.858, 4.329, 12.206], [10.473, 7.84, 5.886], [5.292, 7.533, 6.151], [9.605, 1.288, 7.155], [10.063, 10.273, 6.774], [5.414, 0.381, 9.917], [0.107, 3.94, 6.436], [7.954, 8.522, 6.297], [10.096, 2.412, 6.047], [3.674, 7.282, 13.337], [3.212, 2.286, 20.705], [5.189, 8.877, 16.813], [1.885, 4.011, 22.739], [8.604, 0.509, 24.121], [9.376, 7.163, 16.82], [4.603, 7.515, 22.546], [3.358, 0.512, 24.131], [6.019, 2.261, 23.021], [4.491, 7.285, 14.771], [3.708, 7.43, 16.774], [6.901, 2.138, 19.094], [9.855, 4.014, 22.535], [9.95, 5.318, 15.844], [9.854, 0.512, 22.539], [4.654, 2.265, 24.497], [7.526, 10.216, 16.466], [4.604, 0.515, 22.543], [0.771, 5.762, 23.021], [8.046, 5.469, 17.512], [7.512, 7.781, 18.801], [8.425, 2.384, 20.387], [9.852, 7.513, 22.536], [1.884, 7.514, 22.741], [5.542, 0.644, 18.73], [9.902, 2.264, 24.495], [7.462, 9.263, 24.545], [7.461, 5.758, 24.55], [8.351, 4.072, 16.11], [6.018, 9.262, 23.023], [2.313, 6.019, 16.264], [2.437, 9.082, 16.715], [2.211, 2.262, 24.556], [6.587, 9.461, 18.039], [4.275, 0.509, 20.366], [3.06, 5.664, 20.584], [2.212, 9.262, 24.555], [5.541, 9.302, 20.763], [3.356, 7.512, 24.133], [7.133, 0.511, 22.729], [4.604, 4.019, 22.545], [1.884, 0.512, 22.743], [0.447, 2.208, 20.924], [0.771, 2.261, 23.024], [5.732, 2.221, 20.849], [1.589, 5.634, 19.107], [2.486, 7.497, 18.668], [9.903, 9.258, 24.495], [8.607, 7.508, 24.122], [9.616, 4.037, 20.49], [7.46, 2.259, 24.544], [9.523, 0.49, 20.436], [1.603, 9.52, 18.64], [0.77, 9.261, 23.024], [9.222, 0.548, 17.087], [7.134, 4.012, 22.731], [10.173, 9.249, 17.414], [8.184, 2.474, 17.394], [4.848, 3.794, 13.318], [7.13, 7.51, 22.737], [3.356, 4.012, 24.132], [9.902, 5.759, 24.492], [8.607, 4.009, 24.12], [0.459, 5.688, 20.872], [2.743, 0.726, 18.691], [4.653, 5.762, 24.507], [8.108, 0.317, 18.895], [2.21, 5.762, 24.552], [4.339, 4.0, 20.366], [0.192, 0.958, 18.62], [2.87, 3.956, 18.794], [4.655, 9.264, 24.501], [6.016, 5.759, 23.028], [1.347, 9.622, 14.827], [5.675, 5.759, 20.801], [2.132, 7.564, 13.799], [0.042, 7.743, 15.267], [6.518, 8.644, 14.617], [2.454, 3.536, 12.294], [0.324, 3.919, 18.877], [4.93, 6.629, 18.277], [8.443, 9.369, 20.984], [6.351, 10.414, 13.503], [8.453, 2.792, 14.372], [6.696, 5.824, 18.919], [10.42, 6.795, 18.557], [5.884, 3.914, 18.883], [6.811, 3.754, 13.302], [2.991, 9.416, 20.307], [1.015, 6.063, 14.725], [1.686, 2.344, 19.271], [0.26, 2.463, 13.255], [9.256, 7.622, 20.345], [10.008, 0.891, 15.218], [0.413, 9.396, 20.402], [4.154, 7.568, 20.35], [7.669, 7.662, 15.997]]}, "structure_after_r2SCAN": {"cell_angstrom": [10.5, 10.5, 30.0], "elements": "Si Si O O Si O Si O Si Si O O O O O O Si O O Si O O Si O O O O O Si O O O O Si O O Si Si O O Si O Si Si O O Si Si O O O O O O Si O O O O O O O Si O O Si O Si Si O O Si O O O Hf Hf O Hf Hf O Hf Hf O O O O O O Hf O O O O O O O O O Hf Hf O O O Hf Hf O O O Hf O O O O Hf O Hf O O Hf Hf O Hf Hf Hf Hf O O O O O Hf O Hf O O O O O Hf O O O Hf Ce O O O Ce O O O O O O Sn O O Sn O Sn Sn O Ce O O Ce O", "tags": "101011110001111000100001101100000001100111100011101010011100011000010001112212221112122122111221222121121112122221211122121121211122221121211122111111111111111111111111", "positions_angstrom": [[0.796, 3.819, 12.188], [3.743, 7.962, 6.484], [6.767, 4.692, 14.979], [6.683, 7.696, 8.379], [7.763, 6.643, 11.753], [1.084, 7.528, 9.884], [7.091, 0.727, 12.134], [2.721, 5.613, 9.516], [7.82, 4.75, 7.537], [2.595, 2.684, 7.813], [5.491, 1.182, 6.65], [2.16, 9.624, 11.151], [3.643, 5.955, 12.382], [8.678, 0.816, 12.6], [6.694, 10.33, 10.799], [7.615, 5.301, 9.055], [2.109, 6.927, 8.793], [10.08, 1.79, 8.649], [6.404, 6.764, 10.821], [6.416, 6.373, 9.263], [4.412, 10.348, 8.612], [3.906, 3.559, 8.132], [4.159, 0.345, 7.076], [6.669, 2.267, 11.948], [4.278, 8.566, 12.308], [9.396, 4.462, 7.373], [2.992, 10.473, 13.509], [4.325, 0.525, 11.107], [6.806, 7.455, 6.767], [1.114, 6.364, 7.661], [6.284, 1.548, 9.146], [2.072, 2.208, 9.249], [2.573, 7.153, 5.631], [4.028, 4.717, 9.253], [5.128, 5.672, 8.6], [0.262, 3.626, 10.647], [10.011, 7.967, 9.906], [6.64, 1.864, 7.581], [7.368, 5.939, 6.511], [0.486, 5.274, 12.823], [0.648, 10.134, 11.404], [7.865, 5.106, 12.24], [9.443, 1.763, 13.67], [9.496, 8.738, 6.839], [3.752, 9.564, 6.184], [1.523, 3.654, 7.14], [3.472, 10.0, 12.036], [0.574, 2.23, 9.849], [4.476, 4.125, 10.682], [0.493, 5.216, 5.444], [7.55, 7.649, 13.016], [6.892, 3.44, 7.304], [8.179, 5.45, 19.955], [9.544, 8.254, 8.4], [1.056, 6.641, 6.069], [9.055, 7.03, 10.813], [10.005, 9.429, 10.557], [0.57, 1.177, 11.037], [3.296, 7.754, 8.048], [2.926, 1.389, 6.922], [8.011, 1.134, 7.184], [0.278, 9.907, 12.955], [3.825, 4.346, 12.155], [10.473, 7.84, 5.886], [5.292, 7.533, 6.151], [9.605, 1.288, 7.155], [10.063, 10.273, 6.774], [5.406, 0.391, 9.88], [0.107, 3.94, 6.436], [7.954, 8.522, 6.297], [10.096, 2.412, 6.047], [3.657, 7.333, 13.183], [3.119, 2.318, 20.406], [5.05, 8.925, 16.629], [1.776, 4.038, 22.449], [8.496, 0.537, 23.831], [9.347, 7.277, 16.577], [4.495, 7.543, 22.255], [3.249, 0.54, 23.84], [5.91, 2.289, 22.73], [4.5, 7.305, 14.594], [3.634, 7.423, 16.55], [6.814, 2.132, 18.828], [9.747, 4.042, 22.244], [9.89, 5.401, 15.586], [9.746, 0.54, 22.248], [4.545, 2.293, 24.207], [7.397, 10.471, 16.151], [4.495, 0.543, 22.252], [0.663, 5.79, 22.73], [8.003, 5.622, 17.274], [7.18, 7.806, 18.822], [8.343, 2.39, 20.12], [9.744, 7.541, 22.245], [1.776, 7.541, 22.45], [5.486, 0.632, 18.46], [9.794, 2.292, 24.204], [7.354, 9.29, 24.254], [7.353, 5.785, 24.259], [8.324, 4.168, 15.941], [5.91, 9.29, 22.732], [2.205, 6.045, 16.036], [2.339, 9.092, 16.502], [2.103, 2.29, 24.266], [6.59, 9.446, 17.696], [4.198, 0.541, 20.071], [2.99, 5.704, 20.295], [2.104, 9.29, 24.265], [5.436, 9.36, 20.558], [3.248, 7.54, 23.842], [7.025, 0.539, 22.439], [4.495, 4.047, 22.255], [1.775, 0.54, 22.452], [0.37, 2.247, 20.633], [0.662, 2.289, 22.734], [5.637, 2.245, 20.562], [1.52, 5.684, 18.842], [2.435, 7.521, 18.418], [9.794, 9.286, 24.205], [8.499, 7.536, 23.831], [9.538, 4.052, 20.196], [7.352, 2.287, 24.253], [9.445, 0.533, 20.161], [1.524, 9.539, 18.407], [0.662, 9.289, 22.733], [9.119, 0.651, 16.825], [7.026, 4.04, 22.44], [10.059, 9.323, 17.136], [8.161, 2.57, 17.22], [4.79, 3.8, 13.289], [7.022, 7.537, 22.447], [3.248, 4.039, 23.841], [9.794, 5.787, 24.202], [8.498, 4.037, 23.829], [0.365, 5.702, 20.578], [2.647, 0.758, 18.4], [4.545, 5.79, 24.216], [8.038, 0.303, 18.63], [2.102, 5.79, 24.261], [4.246, 4.03, 20.072], [0.115, 0.999, 18.356], [2.784, 3.992, 18.506], [4.547, 9.292, 24.211], [5.908, 5.787, 22.738], [1.301, 9.728, 14.685], [5.583, 5.756, 20.53], [2.13, 7.655, 13.648], [-0.06, 7.828, 14.982], [6.43, 8.739, 14.462], [2.398, 3.605, 12.233], [0.237, 3.962, 18.563], [4.815, 6.533, 17.963], [8.35, 9.417, 20.747], [6.345, 10.507, 13.393], [8.346, 2.823, 14.261], [6.6, 5.823, 18.66], [10.356, 6.916, 18.299], [5.816, 3.918, 18.599], [6.75, 3.796, 13.19], [2.926, 9.438, 20.004], [0.948, 6.171, 14.49], [1.602, 2.385, 18.97], [0.162, 2.668, 13.148], [9.091, 7.659, 20.101], [10.024, 1.002, 15.027], [0.31, 9.416, 20.138], [4.15, 7.604, 20.053], [7.572, 8.034, 16.187]]}, "run_times": ["melt and quench of 2 cells with the learned potential PET-MAD, 64 runs (168 atoms): 2,200 to 5,643 s each on 4 vCPUs (AMD EPYC, Intel Xeon).", "r²SCAN relaxation, 127 runs (168 atoms): 482 to 7,716 s each on 16 vCPUs (AMD EPYC, Intel Xeon).", "HSE06 single point, 4 runs (168 atoms): 494 to 1,278 s each on 16 vCPUs (AMD EPYC, Intel Xeon)."]}